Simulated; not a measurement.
{"formula": "Sc4CoNi2Pt", "space_group": "R-3m", "property": "phonon-limited electrical resistivity", "method": {"name": "An attempt at harmonic phonons and their coupling to the electrons by linear response in r²SCAN, without spin–orbit coupling, and then at the Boltzmann equation, whose result our own script scales to the converged plasma energy", "program": "dft", "known_error": "In our tests it gave 0.35 to 1.6 times the measured resistivities of 37 compounds, and typically 0.85 times."}, "notes": ["Ni and Pt are ordered here on sites with like surroundings, over which a real sample may mix them at random. The resistivity is the ordered model's. Scattering by disorder is left out, and can far outweigh the phonons', so the disordered alloy's may be many times higher.", "Spin–orbit coupling is left out, which may matter with Pt.", "The remaining notes are on the crystal's structure and ground state.", "r²SCAN puts the magnetic metals Cr, Fe and Co too low in energy beside many of their compounds, so one that has been made can seem unstable, most of all where that element is among its competing phases.", "r²SCAN can give a metal moments that are too large, or that the real one lacks, and can choose the wrong order."], "caution": "Some of these results are doubtful; see the notes after them.", "structure": {"cell": {"a": 4.509, "c": 22.136}, "sites": [["Sc", "6c", 0, 0, 0.1225], ["Sc", "6c", 0, 0, 0.3727], ["Co", "3a", 0, 0, 0], ["Ni", "6c", 0, 0, 0.2508], ["Pt", "3b", 0, 0, 0.5]], "relaxed_in": "r²SCAN", "starting_structure": "a calculated one from the Alexandria database"}, "values": {"resistivity_300K_microohm_cm": null}, "ground_state": {"method": "r²SCAN", "program": "dft", "energy_above_hull_meV_per_atom": 10, "magnetic_order": "antiferromagnetic"}, "notes_on_the_results": {"notes": ["No value is given. The ground state has moments, which a run in PBEsol didn't keep, and this calculation is of the crystal without them.", "The run's numbers follow all the same. They may be far off.", "The DFT code relaxed the crystal again in r²SCAN, where its volume is 1.6% smaller. Linear response gave its harmonic phonons and their coupling to the electrons, on a mesh that stands for a supercell 13 Å wide. The electrons' smearing of 0.4 eV, with which the phonons were calculated, can hide a weak charge-density wave. For the sums over the Fermi surface, the phonons and their coupling were interpolated onto a much denser mesh.", "By the Boltzmann equation, phonons give a perfect crystal 10.1 μΩ cm at 300 K, as the inverse of its mean conductivity. It is 9.91 in the plane of a and b, and 10.5 along c.", "Carriers, in r²SCAN: a plasma energy of 5.42 eV, 0.67 states per eV per atom at the Fermi level, and a root mean square speed of 0.52 × 10⁶ m/s. The plasma energy is a root mean square over directions. It is 5.46 in the plane of a and b, and 5.33 along c.", "Scattering: λ = 0.24, and λ_tr = 0.26 with each collision counted by how much it turns the current. Half of λ_tr comes from phonons under 13.4 meV. The lifetime, by Drude's formula, is 16.5 fs.", "In μΩ cm, the resistivity is 1207 λ_tr over the square of the plasma energy in eV, times 0.96 for how fully 300 K excites the phonons, and times 0.97 for the rest: the current favours the states that scatter least, and the bands change within kT of the Fermi level. With only the temperature and the phonons' excitation changed, as in Ziman's formula, it rises by 0.357% per K at 300 K, and falls to 1.77 μΩ cm at 77 K, where that formula errs high. Half of the resistivity at 77 K comes from phonons under 11.9 meV.", "The mean free path, weighted by the current, is 9.56 nm. A square wire 8 nm wide along the best of three directions at right angles would have 22.0 μΩ cm, if its walls scatter every electron diffusely. Wires in other directions may differ: in our two tests on cubic metals, they gave up to 7% more in NiAl, and about twice as much in ReO₃.", "By Drude's formula, the resistivity is scaled from the plasma energy on the Fermi surface's mesh to the converged one. The mean free path isn't scaled, and its change with the mesh isn't given. With an eighth of the points on the mesh for the Fermi surface, the resistivity comes out 1% lower, and the wire's differs by under 1%. The full mesh's density of states is within 3% of the converged one. The phonons' own mesh wasn't refined. At q = (0, 0, 1.5) and q = (0.5, 0, 0.5) in the reciprocal axes of the cell that is given, where a distortion would double the primitive cell, the phonons are merely interpolated, so an instability there could be missed."]}, "run_times": {"this_property": ["r²SCAN single point, 2 runs (8 atoms): 6 s (64 k-points) and 22 s (864 k-points) on 4 vCPUs (Intel Xeon).", "r²SCAN relaxation (8 atoms, 256 k-points, 5 steps): 22 s on 4 vCPUs (Intel Xeon).", "r²SCAN DFPT electron–phonon coupling with its ground state, Boltzmann resistivity and Eliashberg equations (8 atoms, 432 k-points, 16-point q-mesh, 8,192-point fine k- and q-mesh): 15 min on 60 vCPUs (Intel Xeon).", "Together these used 15 vCPU-hours."]}}